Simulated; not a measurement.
{"formula": "Ni3V2O8", "space_group": "Cmce", "property": "orbital make-up of the electronic states", "method": {"name": "r²SCAN+U (U = 2.4 eV on Ni and 1 eV on V), with Löwdin's projections of the states", "program": "our DFT code", "known_error": "In our tests on eleven compounds of Cr to Ni, VASP's U, which acts on other orbitals than our DFT code's, gave the d states 1 to 9 points more of the valence edge, in one made the lowest empty state another band's, and moved the d states' centre up by up to 0.4 eV and the anion's p down by up to 0.6 in the five where those were compared, while another choice of orbitals often changes a share by 10 to 60% of itself."}, "notes": ["Our DFT code projects the states on free atoms' orbitals, made orthogonal by Löwdin's method, and our own script averages over energy, so counts and shares are approximate.", "A shell's centre is the mean energy of the middle 80% of its filled states, over all its element's atoms, and its marks are the means around their 10% and 90% points. Its count includes its share of the bonds, so a formally empty shell has one too.", "What a shell has below the lowest energy that is counted, as in the 2s bands of N, O and F, is left out, so its count can be short.", "Energies are from the valence-band top, and states are counted down to −12 eV. A shell may have gaps between its marks, so its centre is a mean and needn't be a level. Weight in a distant band can pull a mark far out, and the centre too.", "The U lowers the filled states of the shell that it acts on and raises the empty ones, so these figures depend on its size.", "The shares of the highest filled and the lowest empty state are means over any states that are degenerate with them. Those within 0.3 eV can differ, since a flatter band nearby can outweigh that state.", "The rest of the states lies in shells that aren't named, such as most elements' outer s, or in no orbital, as between the atoms. Most metals' empty p shells aren't projected on, so their neighbours' counts and shares take in part of that weight.", "The remaining notes are on the crystal's structure and ground state.", "In our tests on oxides of divalent Mn or Ni, the gap in r²SCAN with a U was mostly too narrow, by up to 1.8 eV.", "r²SCAN+U can choose the wrong magnetic order, or give one to a crystal that really has none."], "caution": "The crystal's structure or ground state is in some doubt; see the notes after the results.", "structure": {"cell": {"a": 5.92, "b": 11.402, "c": 8.237}, "sites": [["Ni", "4a", 0, 0, 0], ["Ni", "8e", 0.25, 0.1304, 0.25], ["V", "8f", 0, 0.124, 0.6188], ["O", "8f", 0, -0.0004, 0.2459], ["O", "8f", 0, 0.2489, 0.2298], ["O", "16g", 0.2338, 0.1187, 0.4992]], "relaxed_in": "r²SCAN+U (U = 2.4 eV on Ni and 1 eV on V)", "starting_structure": "a measured one from the Crystallography Open Database"}, "values": {"filled_shells": {"Ni 3d": {"electrons_per_atom": 8.2, "centre_eV": -2.59, "lower_mark_eV": -5.3, "upper_mark_eV": -0.8}, "V 3d": {"electrons_per_atom": 2.9, "centre_eV": -3.55, "lower_mark_eV": -5.4, "upper_mark_eV": -1.3}, "O 2p": {"electrons_per_atom": 4.9, "centre_eV": -2.95, "lower_mark_eV": -5.3, "upper_mark_eV": -0.7}}, "shares_within_0.3_eV_of_the_valence_band_top_percent": {"O 2p": 69, "Ni 3d": 26, "V 3d": 3, "the rest": 2}, "shares_within_0.3_eV_of_the_conduction_band_bottom_percent": {"V 3d": 61, "Ni 3d": 19, "O 2p": 16, "the rest": 5}, "shares_of_the_highest_filled_state_percent": {"O 2p": 73, "Ni 3d": 24, "V 3d": 1, "the rest": 2}, "shares_of_the_lowest_empty_state_percent": {"V 3d": 57, "Ni 3d": 27, "O 2p": 11, "the rest": 5}, "other_spins_edge_below_the_valence_band_top_eV": 0.12, "other_spins_edge_above_the_conduction_band_bottom_eV": 0.03, "top_and_bottom_have_opposite_spins": true}, "ground_state": {"method": "r²SCAN+U", "program": "our DFT code", "energy_above_hull_meV_per_atom": 0, "magnetic_order": "ferrimagnetic", "kind_of_order_is_decided_in_this_method": false}, "notes_on_the_results": {"notes": ["The remaining notes are on the crystal's structure and ground state.", "The magnetic order is undecided, since the lowest states are too close to rank with confidence.", "The gap depends on the order: in r²SCAN+U and on the same k-points, another state, with opposed spins and no net moment, has a gap that is 0.07 eV wider."]}, "run_times": {"this_property": ["Our DFT code, r²SCAN+U single point with density of states (26 atoms, 75 k-points, 847-point k-mesh for the density of states, spin-polarised): 3.7 min on 16 vCPUs (AMD EPYC)."]}}